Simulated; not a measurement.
{"formula": "HfV(PO4)3", "space_group": "R3c", "property": "refractive index and optical absorption", "method": {"name": "r²SCAN by independent particles, moved to HSE06's gap, without excitons, local fields, phonons or spin–orbit coupling", "program": "dft", "known_error": "In our tests on 54 crystals with direct gaps over 1.2 eV, it missed the refractive index measured below the gap by 3% on average, while Abbe numbers were about a quarter too high, and absorption near the edge was often only half the measured."}, "notes": ["The onsets share the error of HSE06's gap. In our tests on 25 oxides of early transition metals to which it gave 2 to 4 eV, HSE06 missed the measured gap, mostly an edge of absorption, by 0.4 eV on average, and was usually too wide.", "Coordinates of k are in the reciprocal axes of the conventional cell.", "The remaining notes are on the crystal's structure and ground state.", "The gap in r²SCAN is typically 20 to 30% too narrow, by our tests."], "values": {"refractive_index_at_long_wavelengths": 1.96, "electronic_permittivity": 3.85, "refractive_index_at_589_nm": 2.16, "refractive_index_at_589_nm_by_polarisation": {"across c": 2.19, "along c": 2.1}, "birefringence_at_long_wavelengths": 0.056, "birefringence_at_589_nm": 0.092, "abbe_number": null, "onset_of_direct_absorption_at_1_per_μm_eV": 2.66, "onset_above_band_gap_eV": 0.03, "onset_of_direct_absorption_at_10_per_μm_eV": 2.9, "direct_absorption_at_589_nm_per_μm": 0, "efficiency_of_an_ideal_solar_cell_0.5_μm_thick_by_direct_absorption_percent": 9.2}, "structure": {"cell": {"a": 8.623, "c": 21.953}, "sites": [["Hf", "6a", 0, 0, -0.0052], ["V", "6a", 0, 0, 0.2172], ["P", "18b", 0.0673, 0.3771, 0.2754], ["O", "18b", 0.0125, 0.1917, 0.5521], ["O", "18b", 0.0599, 0.1943, 0.2644], ["O", "18b", 0.1279, 0.4564, 0.6178], ["O", "18b", 0.1873, 0.4643, 0.3313]], "relaxed_in": "r²SCAN", "starting_structure": "a guess, made by putting other elements into a known structure and scaling its cell"}, "ground_state": {"method": "r²SCAN", "program": "dft", "energy_above_hull_meV_per_atom": 51, "magnetic_order": "none"}, "notes_on_the_results": {"notes": ["Every transition is moved up by 0.98 eV, which makes the least direct gap 2.64 eV, as in HSE06. That is also its band gap, to within 0.02 eV.", "The transition across r²SCAN's least direct gap, at the zone-boundary point k = (0, 0.5, 1), is weak: its Kane energy 2|p|²/m is 0.02 eV, as a mean over polarisations (0.01 across c and 0.03 along c). No transition at that point up to 3.0 eV higher has a mean Kane energy of 1 eV.", "The polarisations' onsets lie close together: their spread, from where one reaches 1 per μm to where all do, is 0.07 eV.", "Up to 10 eV, the mean ε₂, smoothed by 0.1 eV, has peaks of 6.3 at 3.4 eV, 1.5 at 4.5 eV, 1.1 at 7.0 eV and 2.4 at 7.9 eV.", "The mean index rises by 0.2809 from 656 to 486 nm, for an Abbe number of 4.1, which doesn't count, since the crystal absorbs at or near those wavelengths.", "Sunlight (AM1.5G) offers 4.7 mA/cm² above the band gap of 2.63 eV, of which a film 500 nm thick on a mirror, with no reflection at its front, absorbs 4.3. With only the radiative loss of a perfect absorber with that gap, a film's efficiency would be 9.2%."]}, "run_times": {"this_property": ["HSE06 single point with band energies (34 atoms, 3×3×3 k-mesh, bands at 3 k-points): 69 s on 16 vCPUs (AMD EPYC).", "r²SCAN single point with independent-particle optics (34 atoms, 50 k-points, 247 bands, k·p interpolation between the k-points): 2.7 min on 4 vCPUs (AMD EPYC).", "r²SCAN single point with independent-particle optics (34 atoms, 50 k-points, 1 k-point for the optics, 68 empty bands): 65 s on 4 vCPUs (AMD EPYC).", "Together these used 34 vCPU-minutes."]}}